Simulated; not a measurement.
{"formula": "SrCa2LaRh", "space_group": "P4/mmm", "property": "relaxed structure and formation energy", "method": {"name": "r²SCAN", "program": "dft", "known_error": "On alloys and other crystals with few anions or none in our tests, it missed measured formation enthalpies by 0.05 eV per atom and volumes by 1.5% on average. Its competing phases and elements may have used any of our builds. Put on one zero, their energies agreed within 0.13 meV per atom in nine of ten, but about one magnetic run in fifty ended in another state."}, "notes": ["A learned potential took the relaxation's first steps, and DFT finished it. No distortion of lower symmetry was looked for, except any that an order of spins or orbitals brings, so the crystal may be unstable against one.", "The hull is built from a list of measured and predicted phases of these elements, in the same method. Most of those were relaxed by a learned potential and then loosely by DFT, which in a few left the potential's cell as it was.", "In our tests the cohesive energies of 22 transition metals missed by 0.4 eV per atom on average, and a compound carries its elements' errors in proportion.", "The states at the Fermi level are averaged over about 0.1 eV.", "Our list of phases has no other structure of this formula, so none was compared."], "structure": {"cell": {"a": 5.826, "c": 5.463}, "sites": [["Sr", "1a", 0, 0, 0], ["Ca", "2e", 0, 0.5, 0.5], ["La", "1c", 0.5, 0.5, 0], ["Rh", "1d", 0.5, 0.5, 0.5]], "relaxed_in": "r²SCAN", "before_relaxation": {"source": "a calculated one from the Alexandria database", "space_group": "P4/mmm", "cell": {"a": 5.814, "c": 5.49}, "sites": [["Sr", "1a", 0, 0, 0], ["Ca", "2e", 0, 0.5, 0.5], ["La", "1c", 0.5, 0.5, 0], ["Rh", "1d", 0.5, 0.5, 0.5]]}}, "values": {"formation_energy_eV_per_atom": -0.3, "energy_above_hull_meV_per_atom": 31, "cohesive_energy_eV_per_atom": 3.37, "band_gap_eV": 0.0, "states_at_fermi_level_per_eV_per_atom": 0.81, "unenhanced_sommerfeld_coefficient_mJ_per_K2_per_mol_of_atoms": 1.9, "density_g_per_cm3": 3.67, "volume_Å3_per_atom": 37.09, "magnetic_order": "none", "dimensions_of_bonding": 3, "is_polar": false, "nearest_neighbours_Å": {"La–Rh": 2.73, "Ca–Rh": 2.91, "Sr–Ca": 3.99}, "neighbours": {"Sr": "8 Ca at 3.99 Å and 4 La at 4.12 Å [cuboctahedron]", "Ca": "2 Rh at 2.91 Å (180° apart), 4 Sr at 3.99 Å and 4 La at 3.99 Å", "La": "2 Rh at 2.73 Å (180° apart), 8 Ca at 3.99 Å and 4 Sr at 4.12 Å", "Rh": "2 La at 2.73 Å and 4 Ca at 2.91 Å"}, "lowest_mixture_of_other_formulas": [{"formula": "Ca2LaRh", "space_group": "Cmcm", "share_of_atoms": 0.6, "formation_energy_eV_per_atom": -0.41, "structure_is_from": "Alexandria"}, {"formula": "Sr2Ca", "space_group": "P-3m1", "share_of_atoms": 0.3, "formation_energy_eV_per_atom": -0.01, "structure_is_from": "our own calculations"}, {"formula": "LaRh", "space_group": "P6_3/mmc", "share_of_atoms": 0.1, "formation_energy_eV_per_atom": -0.812, "structure_is_from": "Alexandria"}], "energy_above_that_mixture_meV_per_atom": 31}, "notes_on_the_results": {"notes": ["The formation energy is relative to fcc Sr (ferromagnetic in r²SCAN, unlike the real metal; the moments lower that metal by about 8 meV per Sr atom), fcc Ca, double hcp La and fcc Rh.", "Weak moments appear on a coarse mesh of k-points, but not on the finest."]}, "run_times": {"relaxation_and_ground_state": ["The learned potential PET-MAD, first guess at the structure, which DFT may not use (5 atoms): 10 s on 4 vCPUs (AMD EPYC).", "r²SCAN single point, 5 runs (5 atoms): from 7 s (180 k-points, light settings) to 16 s (48 k-points, spin-polarised) on 4 vCPUs (AMD EPYC), summing to 57 s.", "r²SCAN relaxation, 2 runs (5 atoms, 200 k-points, spin-polarised, 6 steps): 37 to 38 s each on 4 vCPUs (AMD EPYC).", "r²SCAN relaxation, 2 runs (5 atoms, 490 k-points, spin-polarised, 5 steps): 14 to 19 s each on 16 vCPUs (AMD EPYC).", "r²SCAN single point with band energies (5 atoms, 250 k-points, bands at 138 k-points): 13 s on 4 vCPUs (AMD EPYC).", "Together these used 19 vCPU-minutes."]}}